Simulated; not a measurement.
{"formula": "YNi2Ga3", "space_group": "P6/mmm", "property": "electric field gradients and quadrupole couplings", "method": {"name": "r²SCAN", "program": "our DFT code", "known_error": "In our tests on 74 crystals, 83 quadrupole couplings of various elements lay typically 10% from the measured ones, and within 25% four times in five, though small ones can be far off."}, "notes": ["The gradients are for atoms at rest. Vzz is the tensor's principal value of largest size. A coupling is the size of eQVzz/h, for the isotope's tabulated quadrupole moment Q (Stone, IAEA, INDC(NDS)-0833, 2021). A site's number counts its element's sites in the structure's order.", "The gradient at Ni is less sure than the known error says. In our repeats of gradients over 0.3 × 10²¹ V/m² that passed our other checks, our DFT code's and VASP's sizes differed by over a quarter at 17 of 48 sites of Ni and 12 of 44 of Ir, against 4% of all others."], "caution": "Some of these results are doubtful; see the notes after them.", "structure": {"cell": {"a": 9.304, "c": 3.771}, "sites": [["Y", "1a", 0, 0, 0], ["Y", "2d", "1/3", "2/3", 0.5], ["Ni", "6k", 0.2878, 0, 0.5], ["Ga", "3f", 0.5, 0, 0], ["Ga", "6l", 0.1839, 0.3678, 0]], "relaxed_in": "r²SCAN", "starting_structure": "a calculated one from the Materials Project"}, "values": {"sites": {"Y1": {"Vzz_1e21_V_per_m2": 6.48, "asymmetry": 0.0}, "Y2": {"Vzz_1e21_V_per_m2": -1.47, "asymmetry": 0.0}, "Ni": {"Vzz_1e21_V_per_m2": 2.96, "asymmetry": 0.3, "isotope": "61Ni", "quadrupole_coupling_size_MHz": 11.6, "highest_NQR_line_MHz": 5.88}, "Ga1": {"Vzz_1e21_V_per_m2": 1.64, "asymmetry": 0.23, "Vzz_axis": "along c", "isotope": "69Ga", "quadrupole_coupling_size_MHz": 6.78, "highest_NQR_line_MHz": 3.42}, "Ga2": {"Vzz_1e21_V_per_m2": -7.62, "asymmetry": 0.01, "Vzz_axis": "along c", "isotope": "69Ga", "quadrupole_coupling_size_MHz": 31.5, "highest_NQR_line_MHz": 15.7}}}, "ground_state": {"method": "r²SCAN", "program": "our DFT code", "energy_above_hull_meV_per_atom": 110, "magnetic_order": "none"}, "notes_on_the_results": {"notes": ["By Löwdin's projections, Ga1's p orbital along the axis of Vzz holds 0.85 electrons, and the two across it 0.77 each on average; Ga2's p orbital along the axis of Vzz holds 0.96 electrons, and the two across it 0.78 each on average. These counts move charge from anions to cations, so they compare only between sites with like neighbours, and to about 0.03 electron. In our tests an imbalance of under 0.2 electron followed the gradient poorly.", "At Y1, Y2 and Ni, a coarser mesh of k-points may change the gradient by up to a quarter, or by 0.04 × 10²¹ V/m² where it is small.", "The remaining notes are on the crystal's structure and ground state.", "Another structure of this formula, one from OQMD in space group P6/mmm too but with its atoms arranged differently, lies 101 meV per atom below the crystal."]}, "run_times": {"this_property": ["Our DFT code, r²SCAN single point with electric field gradients (18 atoms, 833 k-points): 27 s on 16 vCPUs (Intel Xeon).", "Our DFT code, r²SCAN single point with electric field gradients (18 atoms, 351 k-points): 51 s on 4 vCPUs (Intel Xeon).", "Our DFT code, r²SCAN single point (18 atoms, 351 k-points): 64 s on 4 vCPUs (Intel Xeon).", "Together these used 15 vCPU-minutes."]}}